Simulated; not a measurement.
{"material": "amorphous Al₀.₉Ta₀.₁O₁.₆ on 4H-SiC", "family": "amorphous insulators on GaN and silicon carbide", "design": {"channel": "4H-SiC", "host": "Al", "guest": "Ta", "share": 0.1, "nitrogen": 0}, "what": "one periodic stack of amorphous Al₀.₉Ta₀.₁O₁.₆ and 4H-SiC(0001), with two interfaces", "formula": "Al38Ta4C120H24O79Si120", "method": "Quenched from the melt with the learned potential PET-MAD, and partly relaxed in r²SCAN with the channel's inner planes held. The barriers use this stack's line-up, HSE06 edges for the channel, and dielectric-dependent PBE0 edges for the vibrating glass. The channel is two mirrored halves, whose backs are capped with hydrogen and face each other across a gap.", "check_against_measurements": {"summary": "Barriers for holes were compared with 18 photoemission values from three groups, mostly of simple oxides on GaN. A change of insulator within one group's values was 0.63 eV off, against 1.03 eV for predicting no change, but among the metal oxides alone it was hardly better than predicting no change. Barriers for electrons failed the same check (1.6 eV off, no better than no change), and oxynitrides, the interface's own dipole and the other properties are unchecked.", "properties": {"barrier for holes": {"bar": "missed, with an error in a change of 0.63 eV, where 0.5 was allowed and predicting no change gives 1.03", "least_change_taken_as_resolved": "0.65 eV"}}, "failed": {"barrier for electrons": "an error in a change of 1.63 eV, against a bar of 0.50 and 1.60 for predicting no change"}}, "known_limit": "Against 12 measured cases on GaN and SiC, ten of this method's conduction edges were within about 0.8 eV, as often high as low. MgO's was about 3 eV too low, and that of an oxide of Al and Ti 1.5 eV too high. So a change in the barrier for electrons between insulators was no better than predicting none.", "caveats": ["By our own rule, a cell is partly crystallised if its cations' strongest Bragg peak is over half a perfect crystal's. Glassy ones have 0.15 to 0.4 of it, and some lie between.", "The hybrid's gaps of these glasses can miss those of real films by about 2 eV either way. Silica's is 9.9 eV against a measured 8.9 (Afanas'ev and Stesmans, 2000), and MgO's barriers on GaN are 2.3 eV for holes and 0.1 for electrons, against a measured 1.2 and 2.8 (Supardan and colleagues, 2019)."], "against_photoemission": "This very pair wasn't compared. In the check's Al₂O₃ on 4H-SiC, the insulator's conduction edge over the channel's valence edge is 0.82 eV below one group's measured value, and the barrier for holes is 0.71 eV above one group's measured value. This design may miss by another amount.", "quench_ps": 13.8, "partly_crystallised": false, "strongest_bragg_peak_of_the_cations": 0.382, "barriers_ev": {"electrons": 0.868, "holes": 3.148}, "r2scan_gap_at_one_k_point_ev": 2.891, "largest_force_left_ev_angstrom": 0.345, "structure_from_learned_potential": {"lattice_angstrom": [[9.228, 5.328, 0.0], [-9.228, 5.328, 0.0], [0.0, 0.0, 44.25]], "sites_fractional": [["Si", 0.0035, 0.5068, 0.6189], ["Si", 0.1764, 0.8424, 0.6204], ["Si", 0.0109, 0.0159, 0.6195], ["Si", 0.1794, 0.3456, 0.6192], ["Si", 0.3349, 0.6708, 0.6214], ["Si", 0.3382, 0.1741, 0.621], ["Si", 0.5117, 0.5133, 0.6182], ["Si", 0.6822, 0.843, 0.6199], ["Si", 0.5098, 0.0107, 0.6193], ["Si", 0.6768, 0.3396, 0.6202], ["Si", 0.8402, 0.6732, 0.6194], ["Si", 0.8387, 0.1716, 0.6187], ["C", 0.1721, 0.6725, 0.6055], ["C", 0.3408, 0.0081, 0.6059], ["C", 0.1759, 0.1775, 0.6045], ["C", 0.3419, 0.5108, 0.6049], ["C", 0.506, 0.8377, 0.608], ["C", 0.508, 0.3404, 0.6069], ["C", 0.6771, 0.6759, 0.604], ["C", 0.8418, 0.0086, 0.6042], ["C", 0.6743, 0.1744, 0.6043], ["C", 0.8385, 0.5061, 0.6048], ["C", 0.0078, 0.843, 0.6068], ["C", 0.0072, 0.3404, 0.6063], ["Si", 0.1678, 0.6675, 0.5627], ["Si", 0.3343, 0.0015, 0.563], ["Si", 0.1681, 0.1684, 0.5624], ["Si", 0.3345, 0.5021, 0.5624], ["Si", 0.5006, 0.8334, 0.5635], ["Si", 0.5012, 0.3341, 0.5632], ["Si", 0.6686, 0.6683, 0.5621], ["Si", 0.8346, 0.0012, 0.5622], ["Si", 0.6677, 0.168, 0.5622], ["Si", 0.8337, 0.5007, 0.5623], ["Si", 0.0012, 0.8351, 0.5632], ["Si", 0.0011, 0.3342, 0.5628], ["C", 0.1667, 0.5, 0.5483], ["C", 0.3333, 0.8333, 0.5483], ["C", 0.1667, 1.0, 0.5483], ["C", 0.3333, 0.3333, 0.5483], ["C", 0.5, 0.6667, 0.5483], ["C", 0.5, 0.1667, 0.5483], ["C", 0.6667, 0.5, 0.5483], ["C", 0.8333, 0.8333, 0.5483], ["C", 0.6667, 1.0, 0.5483], ["C", 0.8333, 0.3333, 0.5483], ["C", 0.0, 0.6667, 0.5483], ["C", 0.0, 0.1667, 0.5483], ["Si", 0.1667, 0.5, 0.5055], ["Si", 0.3333, 0.8333, 0.5055], ["Si", 0.1667, 1.0, 0.5055], ["Si", 0.3333, 0.3333, 0.5055], ["Si", 0.5, 0.6667, 0.5055], ["Si", 0.5, 0.1667, 0.5055], ["Si", 0.6667, 0.5, 0.5055], ["Si", 0.8333, 0.8333, 0.5055], ["Si", 0.6667, 1.0, 0.5055], ["Si", 0.8333, 0.3333, 0.5055], ["Si", 0.0, 0.6667, 0.5055], ["Si", 0.0, 0.1667, 0.5055], ["C", 0.1667, 0.6667, 0.4913], ["C", 0.3333, 0.0, 0.4913], ["C", 0.1667, 0.1667, 0.4913], ["C", 0.3333, 0.5, 0.4913], ["C", 0.5, 0.8333, 0.4913], ["C", 0.5, 0.3333, 0.4913], ["C", 0.6667, 0.6667, 0.4913], ["C", 0.8333, 0.0, 0.4913], ["C", 0.6667, 0.1667, 0.4913], ["C", 0.8333, 0.5, 0.4913], ["C", 0.0, 0.8333, 0.4913], ["C", 0.0, 0.3333, 0.4913], ["Si", 0.1667, 0.6667, 0.4486], ["Si", 0.3333, 0.0, 0.4486], ["Si", 0.1667, 0.1667, 0.4486], ["Si", 0.3333, 0.5, 0.4486], ["Si", 0.5, 0.8333, 0.4486], ["Si", 0.5, 0.3333, 0.4486], ["Si", 0.6667, 0.6667, 0.4486], ["Si", 0.8333, 0.0, 0.4486], ["Si", 0.6667, 0.1667, 0.4486], ["Si", 0.8333, 0.5, 0.4486], ["Si", 0.0, 0.8333, 0.4486], ["Si", 0.0, 0.3333, 0.4486], ["C", 1.0, 0.5, 0.4345], ["C", 0.1667, 0.8333, 0.4345], ["C", 0.0, 0.0, 0.4345], ["C", 0.1667, 0.3333, 0.4345], ["C", 0.3333, 0.6667, 0.4345], ["C", 0.3333, 0.1667, 0.4345], ["C", 0.5, 0.5, 0.4345], ["C", 0.6667, 0.8333, 0.4345], ["C", 0.5, 1.0, 0.4345], ["C", 0.6667, 0.3333, 0.4345], ["C", 0.8333, 0.6667, 0.4345], ["C", 0.8333, 0.1667, 0.4345], ["Si", 1.0, 0.5, 0.3917], ["Si", 0.1667, 0.8333, 0.3917], ["Si", 0.0, 0.0, 0.3917], ["Si", 0.1667, 0.3333, 0.3917], ["Si", 0.3333, 0.6667, 0.3917], ["Si", 0.3333, 0.1667, 0.3917], ["Si", 0.5, 0.5, 0.3917], ["Si", 0.6667, 0.8333, 0.3917], ["Si", 0.5, 1.0, 0.3917], ["Si", 0.6667, 0.3333, 0.3917], ["Si", 0.8333, 0.6667, 0.3917], ["Si", 0.8333, 0.1667, 0.3917], ["C", 0.1667, 0.6667, 0.3774], ["C", 0.3333, 0.0, 0.3774], ["C", 0.1667, 0.1667, 0.3774], ["C", 0.3333, 0.5, 0.3774], ["C", 0.5, 0.8333, 0.3774], ["C", 0.5, 0.3333, 0.3774], ["C", 0.6667, 0.6667, 0.3774], ["C", 0.8333, 0.0, 0.3774], ["C", 0.6667, 0.1667, 0.3774], ["C", 0.8333, 0.5, 0.3774], ["C", 0.0, 0.8333, 0.3774], ["C", 0.0, 0.3333, 0.3774], ["H", 0.1667, 0.6667, 0.3533], ["H", 0.3333, 0.0, 0.3533], ["H", 0.1667, 0.1667, 0.3533], ["H", 0.3333, 0.5, 0.3533], ["H", 0.5, 0.8333, 0.3533], ["H", 0.5, 0.3333, 0.3533], ["H", 0.6667, 0.6667, 0.3533], ["H", 0.8333, 0.0, 0.3533], ["H", 0.6667, 0.1667, 0.3533], ["H", 0.8333, 0.5, 0.3533], ["H", 0.0, 0.8333, 0.3533], ["H", 0.0, 0.3333, 0.3533], ["Si", 0.9966, 0.4963, 0.0002], ["Si", 0.1643, 0.8281, 0.9998], ["Si", 0.9953, 0.9932, 0.0002], ["Si", 0.1604, 0.324, 0.9995], ["Si", 0.3377, 0.6691, 0.9991], ["Si", 0.3278, 0.1615, 0.0003], ["Si", 0.4976, 0.4983, 0.999], ["Si", 0.6672, 0.831, 0.0017], ["Si", 0.4966, 0.9992, 0.0008], ["Si", 0.6619, 0.3278, 0.0014], ["Si", 0.8277, 0.6601, 0.0022], ["Si", 0.8319, 0.167, 0.9994], ["C", 0.1664, 0.6629, 0.0134], ["C", 0.3292, 0.9964, 0.0146], ["C", 0.1623, 0.1596, 0.0146], ["C", 0.33, 0.497, 0.0126], ["C", 0.5011, 0.8343, 0.0145], ["C", 0.4958, 0.3305, 0.0136], ["C", 0.662, 0.6623, 0.0154], ["C", 0.833, 0.9999, 0.0139], ["C", 0.664, 0.1632, 0.0148], ["C", 0.8297, 0.4945, 0.0149], ["C", 0.9979, 0.8289, 0.0143], ["C", 0.9984, 0.3317, 0.0141], ["Si", 0.1668, 0.6657, 0.0566], ["Si", 0.3324, 0.9994, 0.0571], ["Si", 0.1658, 0.1652, 0.057], ["Si", 0.3326, 0.4997, 0.0561], ["Si", 0.5002, 0.8336, 0.0571], ["Si", 0.4992, 0.3331, 0.0567], ["Si", 0.6653, 0.6655, 0.0574], ["Si", 0.8336, 0.0005, 0.0568], ["Si", 0.6663, 0.1659, 0.0572], ["Si", 0.8327, 0.4988, 0.0573], ["Si", 0.0002, 0.8332, 0.057], ["Si", 0.9999, 0.3333, 0.0567], ["C", 0.1667, 0.5, 0.071], ["C", 0.3333, 0.8333, 0.071], ["C", 0.1667, 1.0, 0.071], ["C", 0.3333, 0.3333, 0.071], ["C", 0.5, 0.6667, 0.071], ["C", 0.5, 0.1667, 0.071], ["C", 0.6667, 0.5, 0.071], ["C", 0.8333, 0.8333, 0.071], ["C", 0.6667, 1.0, 0.071], ["C", 0.8333, 0.3333, 0.071], ["C", 0.0, 0.6667, 0.071], ["C", 0.0, 0.1667, 0.071], ["Si", 0.1667, 0.5, 0.1138], ["Si", 0.3333, 0.8333, 0.1138], ["Si", 0.1667, 1.0, 0.1138], ["Si", 0.3333, 0.3333, 0.1138], ["Si", 0.5, 0.6667, 0.1138], ["Si", 0.5, 0.1667, 0.1138], ["Si", 0.6667, 0.5, 0.1138], ["Si", 0.8333, 0.8333, 0.1138], ["Si", 0.6667, 1.0, 0.1138], ["Si", 0.8333, 0.3333, 0.1138], ["Si", 0.0, 0.6667, 0.1138], ["Si", 0.0, 0.1667, 0.1138], ["C", 0.1667, 0.6667, 0.1281], ["C", 0.3333, 0.0, 0.1281], ["C", 0.1667, 0.1667, 0.1281], ["C", 0.3333, 0.5, 0.1281], ["C", 0.5, 0.8333, 0.1281], ["C", 0.5, 0.3333, 0.1281], ["C", 0.6667, 0.6667, 0.1281], ["C", 0.8333, 0.0, 0.1281], ["C", 0.6667, 0.1667, 0.1281], ["C", 0.8333, 0.5, 0.1281], ["C", 0.0, 0.8333, 0.1281], ["C", 0.0, 0.3333, 0.1281], ["Si", 0.1667, 0.6667, 0.1707], ["Si", 0.3333, 0.0, 0.1707], ["Si", 0.1667, 0.1667, 0.1707], ["Si", 0.3333, 0.5, 0.1707], ["Si", 0.5, 0.8333, 0.1707], ["Si", 0.5, 0.3333, 0.1707], ["Si", 0.6667, 0.6667, 0.1707], ["Si", 0.8333, 0.0, 0.1707], ["Si", 0.6667, 0.1667, 0.1707], ["Si", 0.8333, 0.5, 0.1707], ["Si", 0.0, 0.8333, 0.1707], ["Si", 0.0, 0.3333, 0.1707], ["C", 1.0, 0.5, 0.1848], ["C", 0.1667, 0.8333, 0.1848], ["C", 0.0, 0.0, 0.1848], ["C", 0.1667, 0.3333, 0.1848], ["C", 0.3333, 0.6667, 0.1848], ["C", 0.3333, 0.1667, 0.1848], ["C", 0.5, 0.5, 0.1848], ["C", 0.6667, 0.8333, 0.1848], ["C", 0.5, 1.0, 0.1848], ["C", 0.6667, 0.3333, 0.1848], ["C", 0.8333, 0.6667, 0.1848], ["C", 0.8333, 0.1667, 0.1848], ["Si", 1.0, 0.5, 0.2276], ["Si", 0.1667, 0.8333, 0.2276], ["Si", 0.0, 0.0, 0.2276], ["Si", 0.1667, 0.3333, 0.2276], ["Si", 0.3333, 0.6667, 0.2276], ["Si", 0.3333, 0.1667, 0.2276], ["Si", 0.5, 0.5, 0.2276], ["Si", 0.6667, 0.8333, 0.2276], ["Si", 0.5, 1.0, 0.2276], ["Si", 0.6667, 0.3333, 0.2276], ["Si", 0.8333, 0.6667, 0.2276], ["Si", 0.8333, 0.1667, 0.2276], ["C", 0.1667, 0.6667, 0.2419], ["C", 0.3333, 0.0, 0.2419], ["C", 0.1667, 0.1667, 0.2419], ["C", 0.3333, 0.5, 0.2419], ["C", 0.5, 0.8333, 0.2419], ["C", 0.5, 0.3333, 0.2419], ["C", 0.6667, 0.6667, 0.2419], ["C", 0.8333, 0.0, 0.2419], ["C", 0.6667, 0.1667, 0.2419], ["C", 0.8333, 0.5, 0.2419], ["C", 0.0, 0.8333, 0.2419], ["C", 0.0, 0.3333, 0.2419], ["H", 0.1667, 0.6667, 0.266], ["H", 0.3333, 0.0, 0.266], ["H", 0.1667, 0.1667, 0.266], ["H", 0.3333, 0.5, 0.266], ["H", 0.5, 0.8333, 0.266], ["H", 0.5, 0.3333, 0.266], ["H", 0.6667, 0.6667, 0.266], ["H", 0.8333, 0.0, 0.266], ["H", 0.6667, 0.1667, 0.266], ["H", 0.8333, 0.5, 0.266], ["H", 0.0, 0.8333, 0.266], ["H", 0.0, 0.3333, 0.266], ["O", 0.0717, 0.9786, 0.8124], ["O", 0.9986, 0.5226, 0.6563], ["Al", 0.5905, 0.5155, 0.8329], ["O", 0.8993, 0.3736, 0.7994], ["O", 0.8347, 0.4954, 0.7563], ["Al", 0.0117, 0.8196, 0.8322], ["Al", 0.1714, 0.1566, 0.8269], ["O", 0.492, 0.303, 0.9146], ["O", 0.3486, 0.683, 0.7322], ["O", 0.518, 0.9757, 0.7114], ["Al", 0.5386, 0.7301, 0.9372], ["O", 0.0696, 0.2406, 0.828], ["O", 0.3783, 0.0217, 0.9136], ["O", 0.7096, 0.5205, 0.8053], ["Al", 0.9994, 0.6711, 0.7436], ["Al", 0.3124, 0.9873, 0.8454], ["Al", 0.1466, 0.1454, 0.9424], ["Al", 0.8387, 0.5126, 0.681], ["O", 0.8303, 0.1835, 0.963], ["O", 0.2098, 0.3675, 0.6561], ["O", 0.307, 0.6489, 0.6609], ["O", 0.6791, 0.8226, 0.9647], ["O", 0.2899, 0.6481, 0.7922], ["O", 0.4651, 0.8337, 0.9144], ["O", 0.8349, 0.3554, 0.7057], ["O", 0.4174, 0.5765, 0.9132], ["Al", 0.8043, 0.3101, 0.9429], ["O", 0.7092, 0.7731, 0.9136], ["Al", 0.3252, 0.8486, 0.9404], ["O", 0.689, 0.8846, 0.7525], ["O", 0.8532, 0.7288, 0.7551], ["O", 0.471, 0.9335, 0.7668], ["Al", 0.7149, 0.5553, 0.7651], ["O", 0.2402, 0.3798, 0.7576], ["Al", 0.3921, 0.5408, 0.6793], ["O", 0.0264, 0.0552, 0.6559], ["O", 0.6807, 0.9582, 0.8737], ["O", 0.5349, 0.0366, 0.6555], ["O", 0.7225, 0.8547, 0.6558], ["Ta", 0.8689, 0.3392, 0.7471], ["O", 0.5528, 0.2267, 0.71], ["Al", 0.5275, 0.817, 0.7232], ["O", 0.3718, 0.706, 0.9626], ["Al", 0.8755, 0.5099, 0.815], ["Al", 0.0052, 0.6187, 0.9322], ["Al", 0.5491, 0.0082, 0.8956], ["O", 0.5468, 0.6904, 0.7001], ["O", 0.3117, 0.6382, 0.8595], ["O", 0.1855, 0.6808, 0.9167], ["O", 0.2957, 0.9455, 0.8077], ["Al", 0.2969, 0.824, 0.7811], ["O", 0.0403, 0.0259, 0.7558], ["O", 0.4981, 0.5071, 0.9618], ["Ta", 0.7258, 0.3614, 0.8778], ["Al", 0.418, 0.4191, 0.9272], ["O", 0.9525, 0.7447, 0.9188], ["O", 0.5855, 0.4017, 0.8611], ["O", 0.339, 0.1004, 0.7503], ["Al", 0.4832, 0.0813, 0.739], ["O", 0.145, 0.8522, 0.8619], ["O", 0.2876, 0.1402, 0.8564], ["O", 0.782, 0.0873, 0.7068], ["O", 0.1538, 0.8179, 0.7599], ["Al", 0.9361, 0.2331, 0.8051], ["Al", 0.7249, 0.8168, 0.8743], ["Al", 0.6444, 0.032, 0.8405], ["Al", 0.2384, 0.5469, 0.7555], ["O", 0.848, 0.8707, 0.7032], ["O", 0.1275, 0.0277, 0.9101], ["O", 0.6535, 0.309, 0.9639], ["O", 0.7033, 0.342, 0.6575], ["O", 0.3229, 0.1756, 0.6573], ["O", 0.83, 0.159, 0.6559], ["Ta", 0.6695, 0.1523, 0.686], ["Al", 0.09, 0.2029, 0.7435], ["O", 0.366, 0.3771, 0.7001], ["O", 0.4419, 0.4974, 0.8089], ["O", 0.658, 0.1817, 0.9148], ["O", 0.3226, 0.1587, 0.9626], ["O", 0.526, 0.5476, 0.6544], ["O", 0.9883, 0.9813, 0.9618], ["Al", 0.0379, 0.8674, 0.8901], ["O", 0.6982, 0.5358, 0.7023], ["O", 0.1692, 0.8155, 0.9629], ["O", 0.8224, 0.6589, 0.966], ["O", 0.8595, 0.4466, 0.9138], ["Al", 0.7105, 0.7067, 0.6814], ["O", 0.4754, 0.0068, 0.8591], ["Al", 0.3807, 0.3675, 0.7765], ["O", 0.5357, 0.4369, 0.7532], ["Al", 0.8859, 0.0366, 0.682], ["O", 0.0694, 0.1794, 0.7048], ["O", 0.7265, 0.2182, 0.8551], ["O", 0.8282, 0.6573, 0.6566], ["Al", 0.3176, 0.6553, 0.8987], ["O", 0.2885, 0.2076, 0.796], ["Al", 0.1925, 0.011, 0.776], ["Al", 0.2094, 0.2237, 0.6773], ["O", 0.9736, 0.4887, 0.9628], ["O", 0.4772, 0.005, 0.9635], ["O", 0.8963, 0.8353, 0.8628], ["Al", 0.8416, 0.7995, 0.9425], ["O", 0.6783, 0.1766, 0.7577], ["O", 0.2529, 0.2806, 0.9137], ["O", 0.1461, 0.2879, 0.9639], ["O", 0.1878, 0.8336, 0.6568], ["Al", 0.6584, 0.0086, 0.7737], ["Al", 0.1455, 0.675, 0.6751], ["Al", 0.4964, 0.1689, 0.9405], ["O", 0.8704, 0.5053, 0.8553], ["Al", 0.5288, 0.3819, 0.712], ["O", 0.9543, 0.2227, 0.7634], ["Al", 0.3104, 0.1619, 0.8965], ["Al", 0.8607, 0.8879, 0.7423], ["O", 0.0648, 0.5109, 0.7482], ["Ta", 0.4195, 0.6631, 0.8255], ["O", 0.76, 0.0753, 0.808], ["O", 0.5319, 0.8556, 0.8202], ["O", 0.597, 0.6732, 0.8491], ["O", 0.9988, 0.6867, 0.8092], ["O", 0.0134, 0.6509, 0.7039]]}, "structure_after_r2scan": {"lattice_angstrom": [[9.228, 5.328, 0.0], [-9.228, 5.328, 0.0], [0.0, 0.0, 44.25]], "sites_fractional": [["Si", 0.9988, 0.5037, 0.6184], ["Si", 0.1722, 0.8393, 0.6201], ["Si", 0.0058, 0.0116, 0.6189], ["Si", 0.1747, 0.3417, 0.6188], ["Si", 0.3298, 0.6676, 0.621], ["Si", 0.3331, 0.1703, 0.6207], ["Si", 0.508, 0.5109, 0.6179], ["Si", 0.6771, 0.8399, 0.6195], ["Si", 0.5056, 0.0078, 0.619], ["Si", 0.672, 0.3364, 0.6197], ["Si", 0.8357, 0.67, 0.619], ["Si", 0.8339, 0.1684, 0.6187], ["C", 0.1678, 0.6696, 0.6052], ["C", 0.3372, 0.0054, 0.6057], ["C", 0.1714, 0.1741, 0.6043], ["C", 0.338, 0.5078, 0.6048], ["C", 0.502, 0.8353, 0.6078], ["C", 0.5036, 0.338, 0.6069], ["C", 0.6731, 0.6734, 0.6038], ["C", 0.8374, 0.0056, 0.6041], ["C", 0.6703, 0.1715, 0.6041], ["C", 0.8345, 0.5033, 0.6044], ["C", 0.004, 0.8399, 0.6066], ["C", 0.0033, 0.3376, 0.6063], ["Si", 0.1671, 0.667, 0.5625], ["Si", 0.3338, 0.0011, 0.5629], ["Si", 0.1675, 0.1679, 0.5623], ["Si", 0.334, 0.5017, 0.5623], ["Si", 0.4998, 0.8328, 0.5634], ["Si", 0.5005, 0.3336, 0.5631], ["Si", 0.6681, 0.668, 0.562], ["Si", 0.8339, 0.0007, 0.5621], ["Si", 0.6672, 0.1676, 0.5621], ["Si", 0.8331, 0.5003, 0.5622], ["Si", 0.0006, 0.8345, 0.5631], ["Si", 0.0004, 0.3336, 0.5628], ["C", 0.1667, 0.5, 0.5483], ["C", 0.3333, 0.8333, 0.5483], ["C", 0.1667, 1.0, 0.5483], ["C", 0.3333, 0.3333, 0.5483], ["C", 0.5, 0.6667, 0.5483], ["C", 0.5, 0.1667, 0.5483], ["C", 0.6667, 0.5, 0.5483], ["C", 0.8333, 0.8333, 0.5483], ["C", 0.6667, 1.0, 0.5483], ["C", 0.8333, 0.3333, 0.5483], ["C", 0.0, 0.6667, 0.5483], ["C", 0.0, 0.1667, 0.5483], ["Si", 0.1667, 0.5, 0.5055], ["Si", 0.3333, 0.8333, 0.5055], ["Si", 0.1667, 1.0, 0.5055], ["Si", 0.3333, 0.3333, 0.5055], ["Si", 0.5, 0.6667, 0.5055], ["Si", 0.5, 0.1667, 0.5055], ["Si", 0.6667, 0.5, 0.5055], ["Si", 0.8333, 0.8333, 0.5055], ["Si", 0.6667, 1.0, 0.5055], ["Si", 0.8333, 0.3333, 0.5055], ["Si", 0.0, 0.6667, 0.5055], ["Si", 0.0, 0.1667, 0.5055], ["C", 0.1667, 0.6667, 0.4913], ["C", 0.3333, 0.0, 0.4913], ["C", 0.1667, 0.1667, 0.4913], ["C", 0.3333, 0.5, 0.4913], ["C", 0.5, 0.8333, 0.4913], ["C", 0.5, 0.3333, 0.4913], ["C", 0.6667, 0.6667, 0.4913], ["C", 0.8333, 0.0, 0.4913], ["C", 0.6667, 0.1667, 0.4913], ["C", 0.8333, 0.5, 0.4913], ["C", 0.0, 0.8333, 0.4913], ["C", 0.0, 0.3333, 0.4913], ["Si", 0.1667, 0.6667, 0.4486], ["Si", 0.3333, 0.0, 0.4486], ["Si", 0.1667, 0.1667, 0.4486], ["Si", 0.3333, 0.5, 0.4486], ["Si", 0.5, 0.8333, 0.4486], ["Si", 0.5, 0.3333, 0.4486], ["Si", 0.6667, 0.6667, 0.4486], ["Si", 0.8333, 0.0, 0.4486], ["Si", 0.6667, 0.1667, 0.4486], ["Si", 0.8333, 0.5, 0.4486], ["Si", 0.0, 0.8333, 0.4486], ["Si", 0.0, 0.3333, 0.4486], ["C", 1.0, 0.5, 0.4345], ["C", 0.1667, 0.8333, 0.4345], ["C", 0.0, 0.0, 0.4345], ["C", 0.1667, 0.3333, 0.4345], ["C", 0.3333, 0.6667, 0.4345], ["C", 0.3333, 0.1667, 0.4345], ["C", 0.5, 0.5, 0.4345], ["C", 0.6667, 0.8333, 0.4345], ["C", 0.5, 1.0, 0.4345], ["C", 0.6667, 0.3333, 0.4345], ["C", 0.8333, 0.6667, 0.4345], ["C", 0.8333, 0.1667, 0.4345], ["Si", 1.0, 0.5, 0.3917], ["Si", 0.1667, 0.8333, 0.3917], ["Si", 0.0, 0.0, 0.3917], ["Si", 0.1667, 0.3333, 0.3917], ["Si", 0.3333, 0.6667, 0.3917], ["Si", 0.3333, 0.1667, 0.3917], ["Si", 0.5, 0.5, 0.3917], ["Si", 0.6667, 0.8333, 0.3917], ["Si", 0.5, 1.0, 0.3917], ["Si", 0.6667, 0.3333, 0.3917], ["Si", 0.8333, 0.6667, 0.3917], ["Si", 0.8333, 0.1667, 0.3917], ["C", 0.1667, 0.6667, 0.3774], ["C", 0.3333, 0.0, 0.3774], ["C", 0.1667, 0.1667, 0.3774], ["C", 0.3333, 0.5, 0.3774], ["C", 0.5, 0.8333, 0.3774], ["C", 0.5, 0.3333, 0.3774], ["C", 0.6667, 0.6667, 0.3774], ["C", 0.8333, 0.0, 0.3774], ["C", 0.6667, 0.1667, 0.3774], ["C", 0.8333, 0.5, 0.3774], ["C", 0.0, 0.8333, 0.3774], ["C", 0.0, 0.3333, 0.3774], ["H", 0.1667, 0.6667, 0.3533], ["H", 0.3333, 0.0, 0.3533], ["H", 0.1667, 0.1667, 0.3533], ["H", 0.3333, 0.5, 0.3533], ["H", 0.5, 0.8333, 0.3533], ["H", 0.5, 0.3333, 0.3533], ["H", 0.6667, 0.6667, 0.3533], ["H", 0.8333, 0.0, 0.3533], ["H", 0.6667, 0.1667, 0.3533], ["H", 0.8333, 0.5, 0.3533], ["H", 0.0, 0.8333, 0.3533], ["H", 0.0, 0.3333, 0.3533], ["Si", 0.9938, 0.4935, 0.9997], ["Si", 0.1626, 0.8261, 0.9996], ["Si", 0.9926, 0.99, 0.9999], ["Si", 0.1588, 0.3211, 0.9987], ["Si", 0.3342, 0.6652, 0.9993], ["Si", 0.3267, 0.159, 0.0001], ["Si", 0.4963, 0.4965, 0.9985], ["Si", 0.6648, 0.8285, 0.0013], ["Si", 0.4942, 0.9957, 0.0006], ["Si", 0.6601, 0.3249, 0.0011], ["Si", 0.8257, 0.6577, 0.002], ["Si", 0.83, 0.1638, 0.9992], ["C", 0.1637, 0.6602, 0.0133], ["C", 0.328, 0.9946, 0.0146], ["C", 0.1608, 0.1574, 0.0142], ["C", 0.3281, 0.494, 0.0123], ["C", 0.4988, 0.8313, 0.0143], ["C", 0.4946, 0.3288, 0.0131], ["C", 0.6604, 0.6605, 0.0152], ["C", 0.8307, 0.9972, 0.0137], ["C", 0.6623, 0.1605, 0.0146], ["C", 0.8276, 0.4921, 0.0147], ["C", 0.9961, 0.8266, 0.0142], ["C", 0.9973, 0.3294, 0.0137], ["Si", 0.1661, 0.6651, 0.0565], ["Si", 0.332, 0.9991, 0.057], ["Si", 0.1654, 0.1646, 0.0568], ["Si", 0.3321, 0.4989, 0.056], ["Si", 0.5, 0.8333, 0.057], ["Si", 0.499, 0.3329, 0.0565], ["Si", 0.6649, 0.6651, 0.0572], ["Si", 0.8331, 0.0, 0.0567], ["Si", 0.666, 0.1653, 0.057], ["Si", 0.8323, 0.4982, 0.0571], ["Si", 1.0, 0.8328, 0.0569], ["Si", 0.9998, 0.3329, 0.0564], ["C", 0.1667, 0.5, 0.071], ["C", 0.3333, 0.8333, 0.071], ["C", 0.1667, 1.0, 0.071], ["C", 0.3333, 0.3333, 0.071], ["C", 0.5, 0.6667, 0.071], ["C", 0.5, 0.1667, 0.071], ["C", 0.6667, 0.5, 0.071], ["C", 0.8333, 0.8333, 0.071], ["C", 0.6667, 1.0, 0.071], ["C", 0.8333, 0.3333, 0.071], ["C", 0.0, 0.6667, 0.071], ["C", 0.0, 0.1667, 0.071], ["Si", 0.1667, 0.5, 0.1138], ["Si", 0.3333, 0.8333, 0.1138], ["Si", 0.1667, 1.0, 0.1138], ["Si", 0.3333, 0.3333, 0.1138], ["Si", 0.5, 0.6667, 0.1138], ["Si", 0.5, 0.1667, 0.1138], ["Si", 0.6667, 0.5, 0.1138], ["Si", 0.8333, 0.8333, 0.1138], ["Si", 0.6667, 1.0, 0.1138], ["Si", 0.8333, 0.3333, 0.1138], ["Si", 0.0, 0.6667, 0.1138], ["Si", 0.0, 0.1667, 0.1138], ["C", 0.1667, 0.6667, 0.1281], ["C", 0.3333, 0.0, 0.1281], ["C", 0.1667, 0.1667, 0.1281], ["C", 0.3333, 0.5, 0.1281], ["C", 0.5, 0.8333, 0.1281], ["C", 0.5, 0.3333, 0.1281], ["C", 0.6667, 0.6667, 0.1281], ["C", 0.8333, 0.0, 0.1281], ["C", 0.6667, 0.1667, 0.1281], ["C", 0.8333, 0.5, 0.1281], ["C", 0.0, 0.8333, 0.1281], ["C", 0.0, 0.3333, 0.1281], ["Si", 0.1667, 0.6667, 0.1707], ["Si", 0.3333, 0.0, 0.1707], ["Si", 0.1667, 0.1667, 0.1707], ["Si", 0.3333, 0.5, 0.1707], ["Si", 0.5, 0.8333, 0.1707], ["Si", 0.5, 0.3333, 0.1707], ["Si", 0.6667, 0.6667, 0.1707], ["Si", 0.8333, 0.0, 0.1707], ["Si", 0.6667, 0.1667, 0.1707], ["Si", 0.8333, 0.5, 0.1707], ["Si", 0.0, 0.8333, 0.1707], ["Si", 0.0, 0.3333, 0.1707], ["C", 1.0, 0.5, 0.1848], ["C", 0.1667, 0.8333, 0.1848], ["C", 0.0, 0.0, 0.1848], ["C", 0.1667, 0.3333, 0.1848], ["C", 0.3333, 0.6667, 0.1848], ["C", 0.3333, 0.1667, 0.1848], ["C", 0.5, 0.5, 0.1848], ["C", 0.6667, 0.8333, 0.1848], ["C", 0.5, 1.0, 0.1848], ["C", 0.6667, 0.3333, 0.1848], ["C", 0.8333, 0.6667, 0.1848], ["C", 0.8333, 0.1667, 0.1848], ["Si", 1.0, 0.5, 0.2276], ["Si", 0.1667, 0.8333, 0.2276], ["Si", 0.0, 0.0, 0.2276], ["Si", 0.1667, 0.3333, 0.2276], ["Si", 0.3333, 0.6667, 0.2276], ["Si", 0.3333, 0.1667, 0.2276], ["Si", 0.5, 0.5, 0.2276], ["Si", 0.6667, 0.8333, 0.2276], ["Si", 0.5, 1.0, 0.2276], ["Si", 0.6667, 0.3333, 0.2276], ["Si", 0.8333, 0.6667, 0.2276], ["Si", 0.8333, 0.1667, 0.2276], ["C", 0.1667, 0.6667, 0.2419], ["C", 0.3333, 0.0, 0.2419], ["C", 0.1667, 0.1667, 0.2419], ["C", 0.3333, 0.5, 0.2419], ["C", 0.5, 0.8333, 0.2419], ["C", 0.5, 0.3333, 0.2419], ["C", 0.6667, 0.6667, 0.2419], ["C", 0.8333, 0.0, 0.2419], ["C", 0.6667, 0.1667, 0.2419], ["C", 0.8333, 0.5, 0.2419], ["C", 0.0, 0.8333, 0.2419], ["C", 0.0, 0.3333, 0.2419], ["H", 0.1667, 0.6667, 0.266], ["H", 0.3333, 0.0, 0.266], ["H", 0.1667, 0.1667, 0.266], ["H", 0.3333, 0.5, 0.266], ["H", 0.5, 0.8333, 0.266], ["H", 0.5, 0.3333, 0.266], ["H", 0.6667, 0.6667, 0.266], ["H", 0.8333, 0.0, 0.266], ["H", 0.6667, 0.1667, 0.266], ["H", 0.8333, 0.5, 0.266], ["H", 0.0, 0.8333, 0.266], ["H", 0.0, 0.3333, 0.266], ["O", 0.054, 0.9589, 0.8127], ["O", 0.9908, 0.5182, 0.6558], ["Al", 0.5729, 0.4912, 0.8308], ["O", 0.8985, 0.3656, 0.7971], ["O", 0.8552, 0.5046, 0.7547], ["Al", 0.9895, 0.799, 0.8325], ["Al", 0.1529, 0.1352, 0.829], ["O", 0.4994, 0.2976, 0.9137], ["O", 0.3438, 0.6927, 0.7417], ["O", 0.5043, 0.9688, 0.7123], ["Al", 0.5281, 0.7129, 0.9381], ["O", 0.0507, 0.2192, 0.8283], ["O", 0.3715, 0.0148, 0.913], ["O", 0.6941, 0.488, 0.8039], ["Al", 0.9845, 0.6899, 0.7412], ["Al", 0.2908, 0.9565, 0.8442], ["Al", 0.1439, 0.1376, 0.9423], ["Al", 0.8296, 0.5049, 0.6803], ["O", 0.8279, 0.1766, 0.9627], ["O", 0.2053, 0.3611, 0.6558], ["O", 0.2958, 0.6404, 0.6603], ["O", 0.6736, 0.8177, 0.9642], ["O", 0.2612, 0.6144, 0.7934], ["O", 0.4551, 0.8206, 0.9144], ["O", 0.8202, 0.3478, 0.7052], ["O", 0.4081, 0.5629, 0.913], ["Al", 0.7978, 0.2996, 0.9427], ["O", 0.6971, 0.7557, 0.9135], ["Al", 0.3192, 0.8357, 0.9409], ["O", 0.6752, 0.8788, 0.7518], ["O", 0.8328, 0.7172, 0.7541], ["O", 0.4662, 0.946, 0.7681], ["Al", 0.7113, 0.5362, 0.765], ["O", 0.2382, 0.3477, 0.7572], ["Al", 0.3766, 0.5262, 0.6778], ["O", 0.0174, 0.0487, 0.6554], ["O", 0.6646, 0.9353, 0.8722], ["O", 0.5275, 0.0311, 0.6554], ["O", 0.7136, 0.8486, 0.6557], ["Ta", 0.8737, 0.3373, 0.746], ["O", 0.5368, 0.2162, 0.7086], ["Al", 0.5154, 0.8104, 0.7244], ["O", 0.3644, 0.6971, 0.9625], ["Al", 0.8632, 0.4902, 0.8156], ["Al", 0.9933, 0.6033, 0.9307], ["Al", 0.5393, 0.9925, 0.8945], ["O", 0.5228, 0.6791, 0.7004], ["O", 0.3006, 0.6143, 0.8598], ["O", 0.1762, 0.6689, 0.9165], ["O", 0.2737, 0.9142, 0.8059], ["Al", 0.2917, 0.7988, 0.7768], ["O", 0.0291, 0.008, 0.7551], ["O", 0.4967, 0.5067, 0.9609], ["Ta", 0.7, 0.3376, 0.8786], ["Al", 0.419, 0.4096, 0.9265], ["O", 0.9416, 0.7306, 0.9183], ["O", 0.5651, 0.3768, 0.8591], ["O", 0.3396, 0.1235, 0.7533], ["Al", 0.4756, 0.083, 0.74], ["O", 0.1235, 0.8266, 0.8612], ["O", 0.2704, 0.1111, 0.857], ["O", 0.7692, 0.0737, 0.706], ["O", 0.1505, 0.8155, 0.7571], ["Al", 0.9204, 0.2156, 0.8052], ["Al", 0.7077, 0.7937, 0.8741], ["Al", 0.6173, 0.0015, 0.8394], ["Al", 0.24, 0.5186, 0.7571], ["O", 0.8328, 0.8577, 0.703], ["O", 0.116, 0.0146, 0.9099], ["O", 0.6496, 0.3012, 0.9636], ["O", 0.6963, 0.3374, 0.6569], ["O", 0.3125, 0.1667, 0.6569], ["O", 0.8216, 0.1528, 0.6557], ["Ta", 0.6588, 0.1442, 0.6863], ["Al", 0.0746, 0.1861, 0.7436], ["O", 0.3583, 0.3684, 0.6989], ["O", 0.4307, 0.4778, 0.8068], ["O", 0.6495, 0.1644, 0.915], ["O", 0.3228, 0.1549, 0.9621], ["O", 0.521, 0.5479, 0.6542], ["O", 0.984, 0.9762, 0.9615], ["Al", 0.026, 0.8541, 0.8899], ["O", 0.6887, 0.5297, 0.701], ["O", 0.1689, 0.8152, 0.9628], ["O", 0.8167, 0.6529, 0.9659], ["O", 0.8485, 0.4318, 0.9133], ["Al", 0.6936, 0.6955, 0.6809], ["O", 0.4472, 0.9646, 0.8585], ["Al", 0.37, 0.3027, 0.7716], ["O", 0.5356, 0.4169, 0.7516], ["Al", 0.8728, 0.0236, 0.6812], ["O", 0.0576, 0.1652, 0.7045], ["O", 0.686, 0.1862, 0.856], ["O", 0.8198, 0.6515, 0.6561], ["Al", 0.3083, 0.6422, 0.8987], ["O", 0.2768, 0.1824, 0.8], ["Al", 0.1839, 0.9948, 0.7791], ["Al", 0.1969, 0.2117, 0.677], ["O", 0.9682, 0.4827, 0.9624], ["O", 0.4732, 0.9969, 0.9632], ["O", 0.8821, 0.8211, 0.863], ["Al", 0.8334, 0.7911, 0.9424], ["O", 0.6749, 0.1774, 0.7551], ["O", 0.2561, 0.267, 0.9132], ["O", 0.147, 0.2847, 0.963], ["O", 0.1813, 0.8283, 0.6563], ["Al", 0.6539, 0.0123, 0.772], ["Al", 0.1359, 0.6697, 0.6746], ["Al", 0.4933, 0.1584, 0.9406], ["O", 0.8498, 0.474, 0.8551], ["Al", 0.5215, 0.3753, 0.7108], ["O", 0.9304, 0.1916, 0.7638], ["Al", 0.3031, 0.14, 0.8967], ["Al", 0.8445, 0.88, 0.7423], ["O", 0.0739, 0.4498, 0.739], ["Ta", 0.4023, 0.6345, 0.825], ["O", 0.7389, 0.0651, 0.8079], ["O", 0.5141, 0.8262, 0.818], ["O", 0.5868, 0.6507, 0.8482], ["O", 0.9718, 0.6689, 0.8084], ["O", 0.0057, 0.6462, 0.7036]]}, "definitions": "The barrier for holes is the channel's valence edge less the insulator's, and that for electrons is the insulator's conduction edge less the channel's. By our own rule, the glass's valence edge passes over one filled level for every 20 anions, which in oxides usually puts it 0.2 to 0.7 eV under the highest, and with nitrogen can put it further. Its conduction edge passes over up to as many empty levels that are spread over fewer than ten atoms.", "run_times": ["r²SCAN and HSE06 on the channel's crystal (8 atoms): 8 s on 16 vCPUs (Intel Xeon).", "melt, quench and vibrations of the glass with PET-MAD, 6 runs (120 atoms): 1,662 to 2,682 s each on 4 vCPUs (AMD EPYC).", "r²SCAN relaxation of the glass in the DFT code, 6 runs (120 atoms): 97 to 299 s each on 16 vCPUs (AMD EPYC, Intel Xeon).", "levels of the glass in the DFT code, once with HSE06 and twice with dielectric-dependent PBE0, 6 runs (120 atoms): 149 to 371 s each on 16 vCPUs (AMD EPYC, Intel Xeon).", "melt and quench of the insulator on the channel with PET-MAD, 10 runs (289 atoms): 625 to 1,471 s each on 16 vCPUs (AMD EPYC, Intel Xeon).", "r²SCAN relaxation of the stack in the DFT code, 10 runs (385 atoms): 147 to 243 s each on 16 vCPUs (AMD EPYC)."]}